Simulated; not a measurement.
{"material": "amorphous Si₇₄Zr₁₈B₈ oxide", "family": "silicate glasses and oxynitrides", "design": {"base": "Si", "second": "B", "second_percent": 8, "third": "Zr", "third_percent": 18, "fourth": null, "fourth_percent": 0, "nitrogen": 0}, "nominal_atomic_percent": {"B": 2.7, "O": 66.22, "Si": 25.0, "Zr": 6.08}, "method": "One cell of this glass, which learned potentials quenched from the melt and DFT then relaxed. One cell's values scatter about the glass's. Springs kept the hot anions from pairing. So fast a quench leaves more disorder than a real glass has, and the composition may really crystallise or unmix. VASP then calculated the cells in r²SCAN+rVV10 at one k-point, without spin. A cell counts as relaxed if no force is over 0.15 eV/Å. A learned potential proposes how the ions follow a strain or a field, and directions in which it slides are pinned. That can leave one cell's modulus a fifth too high. The moduli are Voigt's averages, an upper bound. Neighbours are counted within 1.32 times the cation's usual distance to its three nearest anions, and their means are over the cations. The mean bond length averages each kind of bond's median. The formation energy is from the elements' crystals and molecules, whose runs had their own cutoff and k-meshes, with no correction. The electrons' responses are plain r²SCAN's. The spectrum is of independent electrons on a finer mesh, with the empty bands raised by HSE06's shift. Tauc's line is fitted where α is 30,000 to 200,000 per cm, and no gap is given where it ends well below the cells' lowest transitions. The index is at 633 nm, from ε∞ in a finite field, with that spectrum's dispersion.", "check_against_measurements": {"summary": "Against measurements on dense films and bulk glasses of oxides and oxynitrides, this method's mean error, and its root-mean-square error in a change, were: density 1% low and 5% (45 cases); Young's modulus 18% low and 21% (29 cases); index 1% high and 3% (34 cases); dielectric constant κ 3% low and 37% (76 cases); Tauc gap 13% low and 23% (31 cases, and 1 with no value). Over amorphous materials of all sorts, they were 1% high and 2% for 50 bond lengths, and 1% high and 13% for 53 coordination numbers. No formation energy or thermal conductivity was compared.", "properties": {"density": {"bar": "met", "least_change_taken_as_resolved": "12%"}, "Young's modulus": {"bar": "missed, with an error in a change of 21% (23% among films), against a bar of 11% and 64% for predicting no change", "least_change_taken_as_resolved": "26%"}, "refractive index": {"bar": "missed, with an error in a change of 4.1% among films, against a bar of 3.5% and 19% for predicting no change", "least_change_taken_as_resolved": "7%"}, "dielectric constant κ": {"bar": "missed, with an error in a change of 37% (45% among films), against a bar of 15% and 90% for predicting no change", "least_change_taken_as_resolved": "57%"}, "Tauc gap": {"bar": "missed, with an error in a change of 23%, against a bar of 9% and 39% for predicting no change", "least_change_taken_as_resolved": "26%"}, "mean bond length": {"bar": "missed, with an error in a change of 2.7% among films, against a bar of 2% and 22% for predicting no change", "least_change_taken_as_resolved": "4%"}, "mean coordination number": {"bar": "missed, with an error in a change of 13% (15% among films), against a bar of 10% and 69% for predicting no change", "least_change_taken_as_resolved": "17%"}}}, "atoms_in_the_cell": {"B": 4, "O": 66, "Si": 24, "Zr": 6}, "density_g_per_cm3": 2.64, "mean_coordination": 4.118, "mean_bond_length_angstrom": 1.7, "formation_energy_ev_per_atom": -3.003, "failures": ["It gave no elastic constants. They came out unstable, which this method's noise can cause."], "structure_from_the_learned_potential": {"cubic_cell_side_angstrom": 11.35, "positions_angstrom": {"B": [[10.514, 10.399, 3.348], [5.549, 5.492, 10.618], [2.047, 5.866, 10.055], [8.475, 6.375, 1.795]], "O": [[9.883, 4.941, 10.426], [6.223, 6.653, 10.849], [10.739, 7.383, 10.068], [3.799, 7.296, 1.08], [2.799, 6.856, 9.523], [8.085, 0.342, 9.34], [5.586, 6.831, 6.184], [10.972, 9.13, 3.125], [10.615, 7.183, 5.662], [5.021, 4.437, 6.93], [5.382, 4.696, 4.396], [3.393, 9.695, 0.325], [7.011, 11.288, 4.77], [8.051, 7.58, 1.288], [2.553, 3.898, 4.526], [6.238, 8.263, 8.175], [7.579, 2.591, 10.697], [5.272, 9.428, 5.978], [1.242, 8.869, 8.912], [9.142, 2.498, 8.476], [10.391, 5.775, 7.911], [8.647, 9.409, 8.12], [7.053, 3.099, 3.547], [9.491, 3.332, 2.37], [10.437, 2.492, 0.25], [4.885, 0.592, 7.347], [4.697, 4.983, 0.214], [9.609, 10.468, 4.432], [4.73, 2.075, 4.742], [5.866, 8.906, 0.907], [3.048, 0.525, 9.233], [10.305, 9.988, 10.038], [2.29, 1.713, 2.685], [1.122, 5.161, 9.417], [0.324, 2.575, 4.268], [4.327, 0.319, 2.197], [2.582, 1.606, 6.725], [9.456, 6.369, 2.737], [4.189, 9.203, 2.864], [2.181, 5.505, 0.064], [10.994, 2.427, 6.696], [3.619, 8.242, 7.557], [3.416, 6.11, 5.165], [1.503, 0.189, 0.033], [7.568, 8.837, 10.37], [8.946, 1.429, 3.783], [1.381, 6.884, 7.194], [4.041, 2.807, 8.631], [4.729, 2.933, 2.337], [0.286, 4.798, 5.869], [6.59, 2.605, 8.304], [3.475, 1.892, 0.228], [5.713, 4.828, 9.437], [3.289, 11.164, 4.547], [3.311, 5.256, 2.518], [1.23, 6.262, 3.652], [1.435, 2.401, 9.985], [1.947, 10.308, 2.331], [7.933, 5.232, 1.287], [1.034, 3.581, 1.429], [0.825, 9.002, 0.198], [10.903, 0.126, 2.612], [8.387, 6.827, 8.995], [10.395, 0.191, 8.081], [8.776, 0.976, 6.305], [9.366, 3.748, 4.957]], "Si": [[2.254, 7.745, 8.253], [2.4, 1.246, 10.522], [2.566, 5.416, 3.954], [8.634, 2.994, 3.708], [3.609, 1.378, 7.964], [3.385, 10.605, 3.027], [5.451, 3.201, 3.78], [7.784, 1.966, 9.219], [9.856, 1.539, 7.376], [8.568, 0.284, 4.849], [4.332, 8.776, 1.291], [0.099, 8.841, 10.098], [3.701, 1.782, 1.821], [4.837, 5.495, 5.7], [5.151, 8.188, 6.97], [10.905, 3.435, 5.436], [6.924, 7.942, 0.191], [1.867, 10.116, 0.72], [0.008, 6.185, 6.695], [9.318, 10.66, 8.932], [7.692, 8.299, 8.846], [3.514, 5.736, 1.022], [5.361, 3.689, 8.335], [9.854, 6.223, 9.352]], "Zr": [[5.196, 11.318, 5.531], [0.55, 3.854, 10.903], [11.324, 2.092, 2.194], [2.485, 2.012, 4.78], [8.807, 3.703, 0.383], [10.891, 7.287, 3.724]]}}, "structure_relaxed_by_dft": {"cubic_cell_side_angstrom": 11.343, "positions_angstrom": {"B": [[10.522, 10.396, 3.35], [5.543, 5.504, 10.6], [2.045, 5.854, 10.043], [8.458, 6.36, 1.785]], "O": [[9.858, 4.943, 10.427], [6.205, 6.672, 10.828], [10.734, 7.374, 10.06], [3.784, 7.286, 1.089], [2.793, 6.853, 9.519], [8.081, 0.342, 9.314], [5.572, 6.832, 6.184], [10.97, 9.117, 3.118], [10.604, 7.18, 5.659], [4.985, 4.435, 6.922], [5.373, 4.699, 4.395], [3.385, 9.687, 0.336], [7.015, 11.292, 4.754], [8.056, 7.566, 1.263], [2.551, 3.889, 4.535], [6.234, 8.277, 8.162], [7.563, 2.575, 10.687], [5.263, 9.436, 5.963], [1.241, 8.874, 8.918], [9.146, 2.501, 8.479], [10.381, 5.769, 7.909], [8.656, 9.399, 8.106], [7.054, 3.107, 3.559], [9.492, 3.346, 2.371], [10.425, 2.489, 0.245], [4.914, 0.601, 7.354], [4.694, 4.987, 0.205], [9.623, 10.473, 4.439], [4.724, 2.078, 4.74], [5.86, 8.901, 0.917], [3.056, 0.512, 9.233], [10.297, 9.983, 10.042], [2.302, 1.713, 2.69], [1.123, 5.144, 9.399], [0.323, 2.577, 4.267], [4.335, 0.312, 2.213], [2.597, 1.599, 6.732], [9.442, 6.344, 2.73], [4.178, 9.189, 2.875], [2.173, 5.497, 0.065], [11.003, 2.431, 6.7], [3.618, 8.246, 7.555], [3.401, 6.115, 5.15], [1.495, 0.178, 0.036], [7.559, 8.849, 10.356], [8.952, 1.439, 3.778], [1.377, 6.893, 7.197], [4.051, 2.802, 8.646], [4.748, 2.928, 2.327], [0.301, 4.802, 5.871], [6.6, 2.626, 8.277], [3.481, 1.87, 0.233], [5.712, 4.841, 9.416], [3.286, 11.162, 4.556], [3.311, 5.227, 2.512], [1.219, 6.239, 3.625], [1.436, 2.389, 9.984], [1.942, 10.306, 2.342], [7.898, 5.217, 1.283], [1.045, 3.567, 1.424], [0.817, 8.983, 0.213], [10.916, 0.13, 2.615], [8.374, 6.827, 8.991], [10.399, 0.188, 8.073], [8.781, 0.99, 6.3], [9.367, 3.754, 4.965]], "Si": [[2.254, 7.753, 8.252], [2.401, 1.232, 10.523], [2.56, 5.399, 3.943], [8.635, 3.005, 3.711], [3.626, 1.372, 7.972], [3.382, 10.596, 3.037], [5.45, 3.203, 3.78], [7.775, 1.967, 9.201], [9.861, 1.542, 7.376], [8.575, 0.292, 4.844], [4.324, 8.763, 1.3], [0.096, 8.834, 10.102], [3.712, 1.775, 1.827], [4.819, 5.499, 5.696], [5.146, 8.196, 6.962], [10.907, 3.441, 5.44], [6.917, 7.949, 0.184], [1.856, 10.102, 0.732], [0.01, 6.185, 6.697], [9.32, 10.652, 8.924], [7.686, 8.302, 8.835], [3.507, 5.724, 1.019], [5.358, 3.698, 8.324], [9.84, 6.218, 9.351]], "Zr": [[5.201, 11.33, 5.527], [0.55, 3.846, 10.891], [11.308, 2.089, 2.186], [2.461, 1.997, 4.788], [8.783, 3.693, 0.384], [10.875, 7.27, 3.72]]}}, "run_times": ["melt and quench on the learned potential PET-MAD-S 1.6 (with VASP's single points, to correct its pressure), 6 runs (98 to 103 atoms): 2,678 to 8,295 s each on 4 vCPUs (AMD EPYC, Intel Xeon).", "r²SCAN+rVV10 relaxation in VASP, 6 runs (98 to 103 atoms): 337 to 1,993 s each on 16 vCPUs (AMD EPYC).", "r²SCAN response to a field in VASP, 4 runs (98 to 103 atoms): 1,131 to 2,935 s each on 16 vCPUs (AMD EPYC, Intel Xeon).", "r²SCAN response to a field in VASP (again, by damped steps, as the Born charges had missed their sum rule), 3 runs (98 to 103 atoms): 1,055 to 4,956 s each on 16 vCPUs (AMD EPYC, Intel Xeon).", "r²SCAN+rVV10 force constants in VASP, 4 runs (98 to 103 atoms): 407 to 1,733 s each on 16 vCPUs (AMD EPYC, Intel Xeon).", "r²SCAN+rVV10 elastic constants in VASP, 5 runs (98 to 103 atoms): 775 to 1,772 s each on 16 vCPUs (AMD EPYC, Intel Xeon).", "HSE06 levels in VASP, 4 runs (98 to 103 atoms): 129 to 221 s each on 16 vCPUs (AMD EPYC, Intel Xeon).", "r²SCAN optical spectrum in VASP, 4 runs (98 to 103 atoms): 583 to 1,348 s each on 16 vCPUs (AMD EPYC).", "r²SCAN+rVV10 elastic constants in VASP, with no result: 1,149 s on 16 vCPUs (AMD EPYC)."]}